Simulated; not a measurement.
{"formula": "Tl6IBr3F2", "space_group": "C2/m", "property": "electric field gradients and quadrupole couplings", "method": {"name": "r²SCAN+rVV10", "program": "dft", "known_error": "In our tests on 74 crystals, 83 quadrupole couplings of various elements lay typically 10% from the measured ones, and within 25% four times in five, though small ones can be far off."}, "notes": ["The gradients are for atoms at rest. Vzz is the tensor's principal value of largest size. A coupling is the size of eQVzz/h, for the isotope's tabulated quadrupole moment Q (Stone, IAEA, INDC(NDS)-0833, 2021). A site's number counts its element's sites in the structure's order.", "Spin–orbit coupling is left out, which can move the gradients at and beside Tl and I. In our tests it moved some heavy elements' by next to nothing, and Bi's in Bi₂Se₃ by over half.", "We haven't compared a gradient at Tl1, Tl2 and Tl3 with measurement, so the known error doesn't cover it.", "The remaining notes are on the crystal's structure and ground state.", "Without spin–orbit coupling, the gap in r²SCAN+rVV10 of a halide of Tl or Pb is typically about 10% too narrow.", "With spin–orbit coupling a gap in r²SCAN+rVV10 is usually too narrow, so it needn't be nearer the real one than the gap without."], "caution": "Some of these results are doubtful; see the notes after them.", "values": {"sites": {"Tl1": {"Vzz_1e21_V_per_m2": 7.39, "asymmetry": 0.84}, "Tl2": {"Vzz_1e21_V_per_m2": -8.93, "asymmetry": 0.4}, "Tl3": {"Vzz_1e21_V_per_m2": -6.42, "asymmetry": 0.91}, "I": {"Vzz_1e21_V_per_m2": -19.7, "asymmetry": 0.16, "isotope": "127I", "quadrupole_coupling_size_MHz": 327, "highest_NQR_line_MHz": 97.7}, "Br1": {"Vzz_1e21_V_per_m2": -11.0, "asymmetry": 0.02, "Vzz_axis": "at 68° to its shortest bond (to Tl)", "isotope": "79Br", "quadrupole_coupling_size_MHz": 82.4, "highest_NQR_line_MHz": 41.2}, "Br2": {"Vzz_1e21_V_per_m2": 4.73, "asymmetry": 0.95, "Vzz_axis": "along b", "isotope": "79Br", "quadrupole_coupling_size_MHz": 35.3, "highest_NQR_line_MHz": 20.2}, "F": {"Vzz_1e21_V_per_m2": 1.64, "asymmetry": 0.17}}}, "structure": {"cell": {"a": 17.92, "b": 4.927, "c": 7.951, "beta": 95.11}, "sites": [["Tl", "4i", 0.1904, 0, 0.0627], ["Tl", "4i", 0.1859, 0, 0.5562], ["Tl", "4i", 0.4441, 0, 0.7204], ["I", "2a", 0, 0, 0], ["Br", "2c", 0, 0, 0.5], ["Br", "4i", 0.3644, 0, 0.2477], ["F", "4i", 0.282, 0, 0.7954]], "relaxed_in": "r²SCAN+rVV10", "starting_structure": "a calculated one from the Alexandria database"}, "ground_state": {"method": "r²SCAN+rVV10", "program": "dft", "energy_above_hull_meV_per_atom": 69, "magnetic_order": "none"}, "notes_on_the_results": {"notes": ["By Löwdin's projections, Br1's p orbital along the axis of Vzz holds 1.86 electrons, and the two across it 1.74 each on average; Br2's p orbital along the axis of Vzz holds 1.74 electrons, and the two across it 1.80 each on average. These counts move charge from anions to cations, so they compare only between sites with like neighbours, and to about 0.03 electron. In our tests an imbalance of under 0.2 electron followed the gradient poorly.", "Where the asymmetry is near 1, Vzz's sign and axis say little.", "The remaining notes are on the crystal's structure and ground state.", "The crystal's relaxation moved far from the starting structure."]}, "run_times": {"this_property": ["r²SCAN+rVV10 single point with electric field gradients (12 atoms, 135 k-points): 14 s on 16 vCPUs (Intel Xeon).", "r²SCAN+rVV10 single point (12 atoms, 135 k-points): 19 s on 16 vCPUs (Intel Xeon).", "Together these used 8.8 vCPU-minutes."]}}